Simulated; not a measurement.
{"film": "amorphous In–Zn oxide (In:Zn = 1:3)", "defect": "one added H", "method": "Plane-wave PAW DFT in VASP 6.6.1, with the potentials In_d, Ga_d_GW, Zn, O and H, at 450 eV, in a periodic amorphous cell of about 72 metal atoms, made self-consistent at the one k-point (¼, ¼, ¼). Each run begins with a rough one in PBEsol, which in a charged cell gives a BRMIX warning, as it starts from neutral atoms. Every run is a single point at a structure that r²SCAN relaxed in our DFT code, in a cell that a learned potential had quenched. A defect's structure is a minimum from a search about one site. It needn't be the lowest there, nor its charge the stable one. The cell has one defect for about 100 O, and a uniform background cancels any charge. Its O are matched to the perfect film's by the least movement, which also names any vacant site, and a distance from the defect is from the nearest of that site and its H. r²SCAN and LAK are meta-GGAs, and HSE06 is a screened hybrid. A shift is a core electron's binding energy, as XPS sees it, less its element's mean in the perfect cell. An initial-state shift has no hole, and is that of the depth of r²SCAN's 1s level, for the metals too. A shift with the hole comes from the cost in total energy of taking an electron from one atom's O 1s, In 3d, Ga 2p or Zn 2p shell and out of the cell, while the valence electrons relax, without spin, and the atoms and the other core electrons are held. That cost less the 1s level's depth is set against its mean over eight O, or two atoms of that metal, drawn at random from the perfect cell, and the difference is added to the initial-state shift. A defect's cell is aligned with the perfect one on the levels of the half of the atoms that lie furthest from the defect. The atoms described are any hydroxyl's O, the nearest metal to any H on metal and, where electrons are trapped, the nearby metal or pair of metals whose spheres gain most s electrons in r²SCAN. Beside an H, those must also match the metals that hold the electrons in our DFT code. If that leaves no O or no metal, the most changed one is added, which is that within 4 Å whose 1s level the defect moves most, up or down. In, Ga and Zn count as bonded to O within 2.65, 2.35 and 2.5 Å, and to H within 2.45, 2.2 and 2.25, and H to O within 1.3.", "film's_making": "The film is modelled by 7 cubic, periodic and stoichiometric cells of 153 atoms, with no surface and no hydrogen of their own. A learned potential cooled each from a melt, at 30 K/ps from 1,900 to 700 K, at no pressure. Most compositions were cooled more slowly, but those like this one then tend to crystallise. 3 more of this film's cells were dropped for beginning to crystallise. r²SCAN relaxed the cells to zero pressure, though a cube keeps a shear stress of about 1 GPa, and aged them: it put a vacancy (neutral, and +2) or a proton at each O, or a hydride beside each metal atom, relaxed, undid that and relaxed again, and kept any form that was over 0.04 eV lower with no O–O or metal–metal bond. A wider search can still find lower ones. A sputtered or ALD film isn't made so, and its structure may differ.", "known_errors": "An initial-state shift can have the wrong sign beside a defect: in our first 450 or so defects, r²SCAN's hole added 0.4 to 1.0 eV at a hydroxyl, and took 0.3 to 1.0 eV from a metal with trapped electrons, 0.2 ± 0.1 from a hydride's metal and 0.1 ± 0.2 from an O beside a vacancy. Beside a charged defect that was alone, with no free carriers, the shifts would be roughly 0.2 eV higher for each positive charge and lower for each negative one, which can be 100% of them, and that isn't added. The few drawn atoms leave the zero of the shifts with a hole unsure by about 0.04 eV, or 8% of a shift of 0.5 eV. In five defects' cells, a cutoff of 600 eV or four k-points moved r²SCAN's shifts by at most 0.01 eV, or 2% of their mean size. Between gases, such shifts were within about 5% of those of PySCF with all electrons, though each metal had only two or three gases. No larger cell was tried, and no second code has repeated a film.", "lab_check": "Against hydroxyls' measured O 1s shifts in eight crystalline hydroxides and oxyhydroxides, r²SCAN's were 14% (0.16 eV) off on average, mostly too small, which passes our bar of 25%. LAK's and HSE06's were 12% off. In amorphous InGaZnO₄, ZnGa₂O₄ and ZnAl₂O₄, seven separations of O 1s from a metal's line, less the same in that metal's own oxide, were 92% (0.23 eV) off in r²SCAN, which misses that bar, though the sources themselves scatter by 0.1 to 0.3 eV. The shifts of metal–metal bonds in GaSe and InSe had the right sign and were 33% too small, but are too few for a test. No shift at a vacancy or a hydride was checked.", "series": "XPS shifts: added H atoms in amorphous In–Zn oxide (In:Zn = 1:3)", "cell": {"name": "cell 7, site 131", "atoms_with_no_defect": "In18 Zn54 O81", "side_Å": 12.42, "film's_density_g/cm³": 6.03}, "charge": "−1", "hydrogen_is": "a hydroxyl", "atoms_within_4_Å_of_the_defect_or_described_below,_by_their_numbers_in_this_cell,_xyz_in_Å": "H 153: 0.00 0.00 0.00; O 103: -0.71 0.44 0.53; O 138: 1.30 0.09 -1.18; Zn 51: -0.65 1.92 -1.03; Zn 53: 0.29 0.33 2.38; Zn 42: -2.27 -0.88 0.42; Zn 50: -0.09 -0.63 -2.40; Zn 40: 1.97 -1.54 -0.11; O 131: 1.21 -1.33 1.77; O 101: -1.59 -1.49 -1.53; In 6: 2.32 1.51 0.24; O 118: -0.92 1.14 -2.81; O 107: 0.93 2.99 -0.57; O 115: 1.70 1.67 2.22; O 73: -1.53 -2.72 0.98; O 81: 3.35 -0.24 0.74; Zn 58: -0.92 -3.23 -0.81; O 132: 1.02 -3.31 -0.66; In 7: -2.29 2.34 1.42; Zn 44: 2.35 0.97 -2.65; O 152: -2.36 2.80 -0.62; In 13: 0.15 -3.03 2.30; O 79: -3.94 0.09 -0.31; O 96: -3.18 -0.73 2.27", "about_this_form": ["In r²SCAN this form's highest filled level lies over the conduction edge or within 0.3 eV of it, so in a larger cell the band may take its electrons.", "Its H is bonded as at charge +1, and metals nearby trap the two further electrons. Except in Ga-rich films with no In, such forms nearly always lie over their site's form at +1 in HSE06, even with the Fermi level at the conduction edge."], "atoms": [{"line": "O 1s of atom 103", "is": "a hydroxyl's O", "neighbours_(and_how_many_O_each_metal_has)": "Zn at 2.04 Å (5 O), Zn at 2.10 Å (4 O), Zn at 2.15 Å (4 O), In at 2.63 Å (4 O); H at 0.988 Å", "from_the_defect_Å": 0.99, "in_the_perfect_film": "Zn at 2.00 Å (4 O), Zn at 2.04 Å (5 O), Zn at 2.08 Å (5 O), In at 2.08 Å (4 O)", "moved_from_there_Å": 0.61, "initial-state_shift_in_r²SCAN_eV": 1.0, "of_which_the_change_from_the_perfect_film_eV": 0.57, "shift_with_the_hole_eV": {"r²SCAN": 1.41, "LAK": 1.5, "HSE06": 1.3}}, {"line": "In 3d of atom 7", "is": "a metal with a share of the trapped electrons", "neighbours": "O at 2.09, 2.13, 2.16 and 2.63 Å; nearest metal Zn at 2.65 Å", "from_the_defect_Å": 3.57, "in_the_perfect_film": "O at 2.04, 2.05, 2.06 and 2.08 Å; nearest metal Zn at 2.86 Å", "moved_from_there_Å": 0.27, "s_electrons_gained_in_r²SCAN": 0.15, "initial-state_shift_in_r²SCAN_eV": 0.31, "of_which_the_change_from_the_perfect_film_eV": 0.1, "shift_with_the_hole_eV": {"r²SCAN": -0.87, "LAK": -0.96, "HSE06": -1.14}}], "other_atoms_within_4_Å": {"columns": "the atom (and its neighbours), its distance from the defect in Å, its initial-state shift in r²SCAN, and the change in that from the perfect film, in eV", "rows": ["O 138 (InZn3, was InZn4) 1.76 0.17 0.03", "Zn 51 (4 O, was 5 O) 2.27 0.47 0.39", "Zn 53 (4 O) 2.42 0.19 0.34", "Zn 42 (5 O) 2.46 -0.03 0.11", "Zn 50 (4 O) 2.48 0.33 0.11", "Zn 40 (5 O) 2.50 -0.26 0.10", "O 131 (InZn3) 2.52 -0.02 0.03", "O 101 (Zn4) 2.66 -0.03 -0.05", "In 6 (5 O) 2.78 0.22 0.08", "O 118 (InZn3) 3.17 0.39 0.20", "O 107 (In2Zn2) 3.18 0.27 0.13", "O 115 (InZn2, was InZn3) 3.26 -0.05 0.02", "O 73 (In2Zn2) 3.27 0.16 0.00", "O 81 (InZn3) 3.44 -0.53 0.06", "Zn 58 (4 O) 3.45 -0.12 0.06", "O 132 (Zn4) 3.52 0.07 0.08", "Zn 44 (4 O) 3.67 0.29 0.08", "O 152 (InZn3) 3.72 0.14 0.27", "In 13 (5 O) 3.81 -0.48 0.05", "O 79 (InZn3) 3.96 0.28 0.08", "O 96 (InZn3, was InZn2) 3.98 -0.26 0.07"]}, "initial-state_shifts_in_r²SCAN_of_the_cell's_80_O_other_than_a_hydroxyl's": {"mean_change_from_the_perfect_film_of_the_12_within_4_Å_eV": 0.08, "greatest_eV": {"here": 0.64, "at_the_same_sites_in_the_perfect_film": 0.6}, "number_over_+0.8_eV": {"here": 0, "at_the_same_sites_in_the_perfect_film": 0}}, "rough_addition_to_the_shifts_beside_the_defect_if_it_were_alone,_with_no_background_or_free_carriers,_as_a_point_charge_in_the_film's_calculated_static_permittivity_eV": -0.21, "mean_seconds_for_one_hole_on_16_vCPUs,_with_the_last_two_starting_from_r²SCAN's_orbitals": {"the start in PBEsol": 169, "r²SCAN": 274, "LAK": 460, "HSE06": 1803}, "run_times": ["r²SCAN ground state, with core levels and field gradients, in VASP, 2 runs (153 to 154 atoms): 355 to 391 s each on 16 vCPUs (AMD EPYC, Intel Xeon).", "single points with a core hole in r²SCAN, then LAK, then HSE06, in VASP, 2 runs (154 atoms): 2,552 to 2,865 s each on 16 vCPUs (AMD EPYC, Intel Xeon).", "LAK ground state, with core levels and field gradients, in VASP (154 atoms): 873 s on 16 vCPUs (Intel Xeon).", "HSE06 ground state, with core levels and field gradients, in VASP (154 atoms): 2,522 s on 16 vCPUs (AMD EPYC)."]}